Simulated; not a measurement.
{"formula": "Co3Ni2", "space_group": "P4/mmm", "property": "plasma frequency and Fermi velocity", "method": {"name": "r²SCAN", "program": "The DFT code and BoltzTraP2 26.3.1", "known_error": "In our tests on 28 metals, its plasma frequencies missed the measured ones by 13% in the median and were mostly too high, most of all in the magnets Fe and FeSn, at 1.7 and 2.6 times the measured."}, "notes": ["BoltzTraP2 interpolated the bands from 506 irreducible k-points. The sums over the Fermi surface are at 300 K, without spin–orbit coupling. The plasma frequency is Drude's, unscreened. All electrons are taken to have one mean free path λ, which isn't calculated. Correlations that make electrons heavier are left out.", "These are the figures of the magnetic order that is given, and can change much with that order.", "The remaining notes are on the crystal's structure and ground state.", "r²SCAN puts the magnetic metals Cr, Fe and Co too low in energy beside many of their compounds, so one that has been made can seem unstable, most of all where that element is among its competing phases.", "r²SCAN can give a metal moments that are too large, or that the real one lacks, and can choose the wrong order."], "structure": {"cell": {"a": 2.445, "c": 17.845}, "sites": [["Co", "1a", 0, 0, 0], ["Co", "1d", 0.5, 0.5, 0.5], ["Co", "2g", 0, 0, 0.2006], ["Co", "2g", 0, 0, 0.401], ["Ni", "2h", 0.5, 0.5, 0.1004], ["Ni", "2h", 0.5, 0.5, 0.3008]], "relaxed_in": "r²SCAN", "starting_structure": "a guess, made by putting other elements into another crystal's structure, and relaxing or resizing it with learned potentials"}, "values": {"plasma_frequency_eV": 6.9, "rms_fermi_velocity_1e5_m_per_s": 5.5, "resistivity_times_mean_free_path_1e-16_ohm_m2": 7.39, "lowest_plasma_frequency_eV": 6.57, "highest_plasma_frequency_eV": 7.05, "resistivity_times_mean_free_path_along_best_axis_1e-16_ohm_m2": 6.29, "resistivity_times_mean_free_path_along_worst_axis_1e-16_ohm_m2": 11.4, "spin_polarisation_of_current_percent": 61}, "ground_state": {"method": "r²SCAN", "program": "dft", "energy_above_hull_meV_per_atom": 20, "magnetic_order": "ferromagnetic"}, "notes_on_the_results": {"notes": ["The plasma frequency is 7.05 eV in the ab plane and 6.57 along c, with a root mean square of 6.90.", "The resistivity times λ is 6.29 × 10⁻¹⁶ Ω m² in the ab plane and 11.4 along c, with a harmonic mean of 7.39.", "The mean plasma frequency is 6.18 eV for the majority spin and 3.06 eV for the minority spin, which add in squares. In these sums the two spins have 0.13 and 0.51 states per eV and atom, with root-mean-square velocities of 10.9 and 2.74 × 10⁵ m/s. With one relaxation time, the current's spin polarisation is 61%, in favour of the majority spin."]}, "run_times": {"this_property": ["r²SCAN single point with band energies, 6 runs (10 atoms, 784 k-points, spin-polarised): from 21 s (bands at 100 k-points) to 29 s (bands at 253 k-points) on 16 vCPUs (AMD EPYC), summing to 2.5 min.", "BoltzTraP2, band interpolation and Boltzmann transport, 3 runs (10 atoms): from 40 s (32 bands, 100 irreducible k-points) to 50 s (32 bands, 506 irreducible k-points) on 4 vCPUs (AMD EPYC), summing to 2.2 min.", "Together these used 49 vCPU-minutes."]}}